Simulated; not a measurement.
{"formula": "Ba3CeVS6", "space_group": "R-3c", "property": "relaxed structure and formation energy", "method": {"name": "r²SCAN+rVV10", "program": "dft", "known_error": "On compounds with a large volume per atom in our tests, it missed measured formation enthalpies by 0.06 eV per atom and volumes by 1.7% on average. Its competing phases and elements may have used any of our builds. Put on one zero, their energies agreed within 0.13 meV per atom in nine of ten, but about one magnetic run in fifty ended in another state."}, "notes": ["A learned potential took the relaxation's first steps, and DFT finished it. No distortion of lower symmetry was looked for, except any that an order of spins or orbitals brings, so the crystal may be unstable against one.", "The hull is built from a list of measured and predicted phases of these elements, in the same method. Most of those were relaxed by a learned potential and then loosely by DFT, which in a few left the potential's cell as it was.", "In our tests the cohesive energies of 22 transition metals missed by 0.4 eV per atom on average, and a compound carries its elements' errors in proportion.", "The formation energy is relative to bcc Ba, fcc Ce, bcc V and orthorhombic S₈.", "Our list of phases has no other structure of this formula, so none was compared.", "r²SCAN leaves the 4f electron of trivalent Ce at the Fermi level, which can make an insulator a metal. A partly filled 4f shell has several states in r²SCAN, and a calculation can end in one that is up to 0.1 eV per atom above the lowest.", "Beside the open 4f shell of trivalent Ce, Eu or Yb, the gap in r²SCAN+rVV10 usually opens at the 4f levels, and was 4 to 8 times too narrow in our tests on five oxides.", "r²SCAN+rVV10 can choose the wrong magnetic order, or give one to a crystal that really has none.", "The moment on Ce is the spin alone, without the orbital moment, which opposes the spin and is usually larger."], "caution": "Some of these results are doubtful; see the notes after them.", "values": {"formation_energy_eV_per_atom": -2.23, "energy_above_hull_meV_per_atom": 0, "cohesive_energy_eV_per_atom": 5.36, "band_gap_eV": 0.09, "gap_is_direct": true, "least_direct_gap_eV": 0.09, "density_g_per_cm3": 4.65, "volume_Å3_per_atom": 25.82, "magnetic_order": "ferromagnetic", "kind_of_order_is_decided_in_this_method": false, "net_moment_μB_per_formula_unit": 3.0, "dimensions_of_bonding": 3, "is_polar": false, "nearest_neighbours_Å": {"V–S": 2.53, "Ce–S": 2.76, "Ba–S": 3.16}, "neighbours": {"Ba": "8 S at 3.16 to 3.30 Å", "Ce": "6 S at 2.76 Å [distorted CeS₆ trigonal prism]", "V": "6 S at 2.53 Å [VS₆ octahedron]", "S": "1 V at 2.53 Å, 1 Ce at 2.76 Å and 4 Ba at 3.16 to 3.30 Å"}, "shortest_distances_of_other_pairs_Å": {"Ce–V": 3.41, "Ba–V": 3.94}, "lowest_mixture_of_other_formulas": [{"formula": "BaS", "space_group": "Fm-3m", "share_of_atoms": 0.386, "formation_energy_eV_per_atom": -2.448, "structure_is_from": "the Materials Project"}, {"formula": "BaCe2S4", "space_group": "Pnma", "share_of_atoms": 0.318, "formation_energy_eV_per_atom": -2.45, "structure_is_by_analogy": true}, {"formula": "V3S4", "space_group": "C2/m", "share_of_atoms": 0.159, "formation_energy_eV_per_atom": -1.323, "structure_is_from": "the Materials Project"}, {"formula": "Ba3V2S7", "space_group": "P6_3", "share_of_atoms": 0.136, "formation_energy_eV_per_atom": -1.835, "structure_is_by_analogy": true}], "energy_above_that_mixture_meV_per_atom": -44}, "structure": {"cell": {"a": 12.006, "c": 13.65}, "sites": [["Ba", "18e", 0.3767, 0, 0.25], ["Ce", "6a", 0, 0, 0.25], ["V", "6b", 0, 0, 0], ["S", "36f", 0.0244, 0.1785, 0.3879]], "relaxed_in": "r²SCAN+rVV10", "before_relaxation": {"source": "a guess, made by putting other elements into another crystal's structure, and relaxing or resizing it with learned potentials", "space_group": "R-3c", "cell": {"a": 12.12, "c": 13.727}, "sites": [["Ba", "18e", 0.3762, 0, 0.25], ["Ce", "6a", 0, 0, 0.25], ["V", "6b", 0, 0, 0], ["S", "36f", 0.0239, 0.1785, 0.3889]]}}, "notes_on_the_results": {"notes": ["Another state ties with parallel spins, which are shown by convention.", "Through its 8 S, Ba shares faces with 4 Ba and 2 V, edges with 4 Ba and 3 Ce, and corners with 4 Ba, 2 Ce and 2 V. Through its 6 S, Ce shares faces with 2 V, edges with 9 Ba, and corners with 6 Ba. Through its 6 S, V shares faces with 6 Ba and 2 Ce, and corners with 6 Ba.", "The relaxed crystal is itself among the listed phases, one built by analogy with a form of Ba₃MnUS₆.", "The magnetic order is undecided, since the lowest states are too close to rank with confidence.", "The V ions lie on a symmetry axis and, by a rough count from the net moment, may have their d level partly filled, and no run started from a Jahn–Teller distortion that alternates from ion to ion. So r²SCAN+rVV10 could have missed a gap that needs such a distortion, or an order of the orbitals or charges.", "The band gap is direct, at the zone-boundary point k = (0.5, 0.5, 0). Both edges of the gap belong to the majority spin. The conduction bands are as low at a point near k = (0.03, 0, 1.03), to within 0.01 eV. Here k is in the reciprocal axes of the conventional cell."]}, "run_times": {"relaxation_and_ground_state": ["The learned potential PET-OMat, first guess at the structure, which DFT may not use (22 atoms): 10 s on 4 vCPUs (AMD EPYC).", "r²SCAN+rVV10 single point, 9 runs (spin-polarised): from 11 s (22 atoms, 3×3×3 k-mesh) to 90 s (44 atoms, 40 k-points, light settings) on 16 vCPUs, summing to 6.2 min.", "r²SCAN+rVV10 single point (22 atoms, 54 k-points, light settings): 19 s on 4 vCPUs (Intel Xeon).", "r²SCAN+rVV10 relaxation (22 atoms, 54 k-points, spin-polarised, 5 steps): 36 s on 16 vCPUs (Intel Xeon).", "r²SCAN+rVV10 single point, 4 runs (spin-polarised, light settings): from 49 s (22 atoms, 54 k-points) to 6.2 min (44 atoms, 40 k-points) on 16 vCPUs (Intel Xeon), summing to 14 min.", "r²SCAN+rVV10 single point with band energies, 2 runs (22 atoms, 160 k-points, spin-polarised): 60 s (bands at 19 k-points) and 92 s (bands at 69 k-points) on 16 vCPUs (Intel Xeon).", "Together these used 6.2 vCPU-hours."]}}